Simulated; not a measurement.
{"formula": "ZrO2", "space_group": "Pca2_1", "property": "point defect", "of": {"defect": "Li on Zr's site"}, "method": {"name": "HSE06 supercell at one k-point, with the atoms relaxed from where r²SCAN left them after a search in PBEsol, and corrected for its size, with r²SCAN's changes of energy in a larger supercell of 192 atoms", "program": "VASP 6.6.1, with our DFT code for the band gap and the permittivities, and pydefect 0.10.1 for the correction", "known_error": "This sort of defect wasn't checked systematically, but donors' levels deeper than 0.1 eV were 0.3 eV from measured ones on average, and anion vacancies' 0.5 eV; those tests had no larger supercell and no relaxation in the hybrid. This method failed a later check on impurities of many sorts, though it would have passed without the cases in Ge. It missed 11 of 52 measured levels, and we allowed at most a fifth. With each missed one put at a band edge, it was off by 17% of the gap on average, and a guess of mid-gap by 24%. That leaves out 54 more, which it hadn't settled or hadn't been run for. Of the 33 in hosts other than Ge it missed 2, and was off by 9%, against that guess's 24%."}, "notes": ["Charges from +3 to −3 were calculated, in a supercell of 96 atoms whose images lie 10.6 Å apart. There, at one mean-value k-point, away from Γ, VASP relaxed 81 defect structures with PBEsol, and then, with r²SCAN, the best at each charge that the defect held. A relaxation stops, often at its first step in the second functional, once it is predicted to gain under 4 meV more in the first or 8 meV in the second, and that gain is counted. One that runs out of steps may have up to 50 meV left. The size correction (after Kumagai and Oba) uses a static permittivity of 22 to 28 by axis.", "This Li has no valence electron left to give once the defect's charge is −3, so at −1 and +1 the further holes are on the host's atoms. Only the nearest neighbours are listed, so longer bonds may be left out.", "The remaining notes are on the crystal's structure and ground state.", "The gap in r²SCAN is typically 20 to 30% too narrow, by our tests."], "caution": "Some of these results are doubtful; see the notes after them.", "values": {"host_band_gap_eV": 5.51, "stable_charges": [1, 0, -1, -3], "further_charges_may_be_stable": true, "transition_levels": [{"charges": "+1/0", "above_valence_band_eV": 1.09, "below_conduction_band_eV": 4.41}, {"charges": "0/-1", "above_valence_band_eV": 1.15, "below_conduction_band_eV": 4.36}, {"charges": "-1/-3", "above_valence_band_eV": 1.73, "below_conduction_band_eV": 3.78}]}, "structure": {"cell": {"a": 5.287, "b": 5.073, "c": 5.098}, "sites": [["Zr", "4a", 0.0306, 0.2336, 0], ["O", "4a", 0.1342, 0.4323, 0.3582], ["O", "4a", 0.2294, 0.9637, 0.7512]], "relaxed_in": "r²SCAN", "starting_structure": "a calculated one from the Materials Project"}, "ground_state": {"method": "r²SCAN", "program": "our DFT code", "energy_above_hull_meV_per_atom": 17, "magnetic_order": "none"}, "notes_on_the_results": {"notes": ["VASP then relaxed the perfect cell and seven of the defect's structures in HSE06, on the same lattice. The perfect cell's atoms moved by up to 0.02 Å, which gained 0.04 eV, and the defect's structures were given the same moves beforehand. The valence-band top is the perfect cell's highest level, moved by r²SCAN's step from its k-point to the true top. The gap of 5.51 eV is HSE06's by our DFT code on r²SCAN's structure, plus the 0.01 eV by which relaxing widened it at the cell's k-point.", "A charge of +2 isn't counted, since in r²SCAN the last carrier at +2 lies on the host, and is repelled by the defect.", "With r²SCAN, VASP also relaxed the states that are stable or nearly so in a larger supercell, of 192 atoms whose images lie 14.4 Å apart, and corrected them likewise. That changed their energies by +0.05 eV at +2, −0.02 eV at +1, −0.02 eV at 0, 0.00 eV at −1, +0.04 eV at −2 and +0.05 eV at −3. HSE06 wasn't run in that cell, and its energies at those charges are given the same changes.", "As the Fermi level rises through the gap, the defect's charge seems to go from +2 to +1, then 0, then −1, then −3. (+2/+1) isn't settled, and came out 0.58 eV above the valence-band top and 4.93 eV below the conduction-band bottom. (+1/0) lies 1.09 eV above the valence-band top and 4.41 eV below the conduction-band bottom. (0/−1) lies 1.15 eV above the valence-band top and 4.36 eV below the conduction-band bottom. (−1/−3) lies 1.73 eV above the valence-band top and 3.78 eV below the conduction-band bottom. It takes more than one electron at once (negative U), and there the charge −2 lies 0.40 eV higher.", "Counting from the valence-band top, the study from r²SCAN's energies, in HSE06's gap of 5.50 eV on r²SCAN's structure, has (+2/+1) at 0.66 eV; (+1/0) at 0.95 eV; (0/−1) at 1.12 eV; (−1/−3) at 1.61 eV. Not all of that study's levels are settled.", "At a charge of −3, it has 5 O at 2.02 to 2.40 Å, where Zr had 7 O at 2.04 to 2.29 Å (of which 2 O are now 2.66 to 2.70 Å away), and lies 0.3 Å off the site. At a charge of −1, it has 4 O at 1.95 to 2.29 Å, where Zr had 7 O at 2.04 to 2.29 Å (of which 3 O are now 2.39 to 2.58 Å away), and lies 0.3 Å off the site, and one O atom has moved 1.0 Å off its site, and two O have formed a bond of 1.47 Å. At a charge of 0, with one unpaired electron and 90% of the atoms' spin on two O, it has 5 O at 1.88 to 2.30 Å, where Zr had 7 O at 2.04 to 2.29 Å (of which 2 O are now 2.59 to 2.69 Å away), and lies 0.5 Å off the site, and one O atom has moved 1.1 Å off its site, and two O have formed a bond of 1.33 Å. At a charge of +1, it has 6 O at 1.95 to 2.26 Å, where Zr had 7 O at 2.04 to 2.29 Å (of which 1 O is now 2.48 Å away), and lies 0.5 Å off the site, and one O atom has moved 1.4 Å off its site, and two O have formed a bond of 1.43 Å. At a charge of +2, with one unpaired electron and 91% of the atoms' spin on three O, it has 6 O at 1.89 to 2.22 Å, where Zr had 7 O at 2.04 to 2.29 Å (of which 1 O is now 2.52 Å away), and lies 0.7 Å off the site, and one O atom has moved 1.5 Å off its site, and two O have formed a bond of 1.32 Å.", "At a charge of +3 the run of a structure that isn't among the stable ones in r²SCAN didn't finish soundly, and is left out.", "The defect's own relaxation in HSE06 gained 0.17 eV at +2, 0.07 eV at +1, 0.08 eV at 0, 0.04 eV at −1, 0.03 eV at −2 and 0.01 eV at −3.", "The following capture's numbers are only for information, and aren't settled, since one of its two states isn't counted as stable. At a charge of −1 the defect can capture an electron from the conduction-band bottom, which frees 3.38 eV. The atoms then move, by 5.2 amu^½ Å in mass-weighted distance, and give 3.68 eV to phonons, which is more than that, so it gives off no light. Of that relaxation, 0.27 eV is the correction for the cell's size, mostly for the ions' polarisation beyond it. The motion and its forces are only those within the cell. By the forces that set off that motion, the phonons' mean energy is 33 meV, and so the Huang–Rhys factor is 110. The two states' parabolas cross 0.01 eV up, which is the classical barrier to capture without light. Any error in HSE06's gap passes into these energies. This capture is at the level (−1/−2), 2.13 eV above the valence-band top and 3.38 eV below the conduction-band bottom. That isn't among the levels above, since the state at a charge of −2 misses being stable by 0.40 eV where it comes nearest. In that state, with one unpaired electron and 79% of the atoms' spin on one O, it has 5 O at 2.06 to 2.31 Å, where Zr had 7 O at 2.04 to 2.29 Å (of which 2 O are now 2.53 to 2.68 Å away), and lies 0.3 Å off the site.", "The charge 0 is stable by only 0.03 eV, which is within this method's error, so it may not be stable at all. HSE06 often makes so wide a gap too narrow, by a few tenths of an eV or, in the widest, by over 2 eV, so levels may lie further from one edge or both than is given, and one just inside the true gap may be missed.", "The functionals r²SCAN and HSE06 agree that this defect can turn positive (a donor level) or negative (an acceptor level), and that it is stable at a charge of +1, 0, −1 and −3. A level counts here however deep it is, and needn't dope the crystal. Further charges may be stable in each. The defect has no settled list of charges in DD-RSH-CAM. Of the levels that can be compared, (+1/0) differs most: r²SCAN and HSE06 put it 17% and 20% of the way up their gaps, and differ by 3% of the gap. Levels that aren't settled in DD-RSH-CAM are left out of this comparison, and the functionals may differ more on those. These results aren't independent: each hybrid starts from r²SCAN's structures and spins and tries no other charge, and r²SCAN takes HSE06's band edges.", "Across a series of dopants on Zr's site in this crystal, r²SCAN, HSE06 and DD-RSH-CAM agree on the trend of the levels that all three give as values. Among 12 dopants, 24 pairs of those levels have the same charges and lie at least 5% of the gap apart in some functional, and all three put 24 of these pairs in the same order. That leaves out any level that one of them doesn't settle, on which they may agree less. On whether a dopant can turn positive, negative, both or neither anywhere in the gap, they agree for 9 of the 10 whose stable charges all three give.", "The remaining notes are on the crystal's structure and ground state.", "The crystal lies 17 meV per atom above another structure of this formula, a measured one (COD 2300296) in space group P2_1/c."]}, "run_times": {"this_property": ["Our DFT code, r²SCAN single point (12 atoms, 72 k-points): 4 s on 4 vCPUs (AMD EPYC).", "Our DFT code, HSE06 single point with band energies (12 atoms, 36 k-points, bands at 8 k-points): 55 s on 16 vCPUs (Intel Xeon).", "Our DFT code, r²SCAN single point with band energies (12 atoms, 128 k-points, bands at 4 k-points): 6 s on 4 vCPUs (AMD EPYC).", "Our DFT code, r²SCAN DFPT Γ-point phonons, permittivity and Born charges with their ground state (12 atoms, 72 k-points, further k-points of its own for the field's response): 13 s on 16 vCPUs (AMD EPYC).", "pydefect, finite-size charge corrections, 95 runs: 2 to 4 s each on 4 vCPUs, summing to 3.7 min.", "Its runs, timed or not, include those on the perfect crystal, and the semilocal search for the defect's structures."]}}